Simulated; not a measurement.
{"step": "Al(CH3)3* → Al(CH3)2* + CH3*", "face": "Mo(111)", "about": "Part of a network of reactions for the thermal atomic layer deposition of Mo on itself. The slab was cut from the crystal at rev-vdW-DF2's lattice (a = 3.149 Å), and is 9.7 Å thick, with its lowest 50% of atoms held. In rev-vdW-DF2 its surface energy is 8% above that of the lowest face that was tried, (110). In rev-vdW-DF2's tests of this slab with Cl, CO and an adatom, a finer k-mesh than the energies' moved an energy of adsorption by up to 0.03 eV (1.5%), a wider cell (where the site was the same) by 0.010 eV (0.6%), and more held layers by 0.06 eV (3.7%), where the percentages are of those energies' mean size.", "method": "Plane-wave PAW DFT in our DFT code. rev-vdW-DF2 made the structures and vibrations, from starts that learned potentials proposed, and r²SCAN+rVV10, optB88-vdW and RPBE are single points on those structures. optB88-vdW is close kin to rev-vdW-DF2, so their agreement shows little, and RPBE has no dispersion, so it binds large fragments too weakly. A star marks what is adsorbed. Each fragment is alone in its cell on a clean face, where a film that grows is crowded and rough. Energies are electronic, with no zero-point energy unless they say so. The slab is Mo84, with its lowest 42 atoms held, in a cell of 1.20 nm² by 27.5 Å, with a dipole correction. Its k-mesh is 2×2 shifted for structures and 3×3 shifted for energies, which are extrapolated from a Gaussian smearing of 0.2 eV. Each energy had a search for lower electronic states. rev-vdW-DF2's also tested for a magnet, and the other methods have spin only where it found one. Wavenumbers are with the slab held still, so by the reduced mass the stretch of a bond to one of its atoms is too low, by up to about half where that atom is much the lighter. Reactants and products are each at their lowest found, and apart, from runs that aren't among those timed here. For a metal complex that any cycle doses, a whole silane, H2, O2, O3 and N2O, that is only among the forms in which it lands from the gas. Free molecules and solids were relaxed in rev-vdW-DF2 too, in cells and meshes of their own, and each method has one cutoff for them and the slab. Atoms count as bonded within 1.22 times the sum of their covalent radii plus 0.1 Å, and hollows of different stacking aren't told apart.", "search": "The learned potential PET-MAD began 18 scans and 40 guesses with the bonds half made, and refined the lowest, which it also tried at 24 other places. Another learned potential climbed from 32 copies of the lowest tops. DFT tried 2 of the lowest paths, and a lower one may exist. Moves between sites and conformers are taken to be faster than the step. One calculator jumped between all these structures, which is the likely cause of any warning on its trajectory's energy.", "known_errors": ["Against 15 barriers of small molecules on Ru, Rh, Ir and NiAl, derived from measurements (three are those of functionals that match molecular beams, one of them RPBE), the mean absolute error was 0.41 eV (46% of the mean size) in rev-vdW-DF2, 0.50 (55%) in r²SCAN+rVV10, 0.35 (39%) in optB88-vdW and 0.16 (18%) in RPBE. On average rev-vdW-DF2 put the 7 from the gas 0.56 eV (77%) too low, the 5 splittings on the surface 0.29 eV (31%) too low and the 3 recombinations 0.28 eV (22%) too high. In rev-vdW-DF2, 29 differences between them of over 0.2 eV (0.87 on average) were 58% off, and 86% had the right sign. So rev-vdW-DF2 missed our pass mark (0.2 eV and 25%, with differences under 50% off and 85% right in sign). RPBE met it. Trends between faces are barely tested. No measured case had a halogen, a precursor or a large ligand, or was on Mo or a silicide.", "In all 26 whole reactions that were checked against tabulated enthalpies (of metal halides, carbonyls and RuO₄), all four methods put the way from the gaseous precursor to the film too far uphill, by a mean 1.6 to 1.9 eV a molecule (47% to 57% of the mean size). Their spread doesn't show this error, and how it's shared among the steps is unknown.", "A random 162 steps were searched again on PET-MAD alone, about three times as hard and from another seed. In rev-vdW-DF2 its top was over 0.1 eV lower (about 14% of a typical barrier) in 24, and that much higher in 11. Only 10 of the lower ones were converged saddles that lead to the products, and those were at most 0.5 eV lower.", "As a test of the program alone, VASP made r²SCAN+rVV10 single points on the same structures for 1099 steps of smaller fragments without spin. Its barriers differed from our DFT code's by a mean 0.004 eV (0.6% of their mean size), and by at most 0.03."], "outcome": "The top is a saddle that was converged on DFT's forces, with a negative curvature along its mode. DFT relaxations from its two sides gave the structures before and after it. Those could stop at 0.05 eV/Å, so either may be a shelf and no true minimum.", "top_above_the_reactants_eV": {"rev-vdW-DF2": 0.44, "r²SCAN+rVV10": 0.44, "optB88-vdW": 0.47, "RPBE": 0.52, "range": "0.08 eV, 17% of their mean size (0.03 eV without RPBE)"}, "top_above_the_free_molecule_eV": {"rev-vdW-DF2": -2.66, "r²SCAN+rVV10": -3.17, "optB88-vdW": -2.47, "RPBE": -1.35, "range": "1.82 eV, 75% of their mean size (0.70 eV without RPBE)", "signs": "agree"}, "reaction_energy_eV": {"rev-vdW-DF2": 0.03, "r²SCAN+rVV10": 0.02, "optB88-vdW": 0.05, "RPBE": 0.05, "range": "0.03 eV, of values near zero (0.03 eV without RPBE)", "signs": "too near zero to tell"}, "rates": {"about": "By transition-state theory, at kT/h over the highest in free energy of the top and the two sides, with no tunnelling, diffusion or count of equivalent paths. Where two fragments meet, a constant is per site, and is to be multiplied by both coverages. The adsorbate's atoms vibrate harmonically on a rigid slab, with imaginary modes and those under 50 cm⁻¹ raised to that, which understates the entropy of what is loosely bound.", "°C": [200, 300, 400], "forward": {"rev-vdW-DF2_zero_point_change_to_the_top_eV": -0.04, "rev-vdW-DF2_prefactor_over_the_top_at_300_°C_per_s": "4.0e+12", "log10_rate_constant_per_s": {"rev-vdW-DF2": [8.2, 9.0, 9.6], "r²SCAN+rVV10": [8.2, 9.0, 9.6], "optB88-vdW": [8.0, 8.8, 9.4], "RPBE": [7.4, 8.4, 9.0], "range": [0.8, 0.6, 0.6], "range_without_RPBE": [0.2, 0.2, 0.2]}}, "backward": {"rev-vdW-DF2_zero_point_change_to_the_top_eV": 0.0, "rev-vdW-DF2_prefactor_over_the_top_at_300_°C_per_s": "2.5e+12", "log10_rate_constant_per_s": {"rev-vdW-DF2": [8.0, 8.8, 9.3], "r²SCAN+rVV10": [7.8, 8.7, 9.2], "optB88-vdW": [8.0, 8.7, 9.3], "RPBE": [7.4, 8.3, 8.9], "range": [0.6, 0.5, 0.4], "range_without_RPBE": [0.2, 0.1, 0.1]}}, "from_the_gas": {"about": "Of an ideal gas that is trapped at every collision, and then either leaves or takes this step, on 15 sites a nm².", "collisions_per_site_and_s_at_10_Pa": [9500.0, 8600.0, 8000.0], "log10_chance_per_collision": {"rev-vdW-DF2": [0.0, 0.0, 0.0], "r²SCAN+rVV10": [0.0, 0.0, 0.0], "optB88-vdW": [0.0, 0.0, 0.0], "RPBE": [0.0, 0.0, 0.0], "range": [0.0, 0.0, 0.0], "range_without_RPBE": [0.0, 0.0, 0.0]}}}, "in_rev-vdW-DF2": {"apart": {"Al(CH3)3*": "Al to 7 Mo; C to 1 Mo (×3)", "Al(CH3)2*": "Al to 7 Mo; C to 1 Mo (×2)", "CH3*": "C to 3 Mo"}, "along_the_path": {"before": {"eV_against_the_top_on_the_structures_mesh": -0.44, "parting_Al1–C10_Å": 2.21, "bonded": "Al to 7 Mo; C to 1 Mo (×3)"}, "top": {"eV_against_the_top_on_the_structures_mesh": 0.0, "parting_Al1–C10_Å": 2.61, "bonded": "Al to 7 Mo; C to 1 Mo (×2); C to 2 Mo"}, "after": {"eV_against_the_top_on_the_structures_mesh": -0.02, "parting_Al1–C10_Å": 3.08, "bonded": "Al to 7 Mo; C to 1 Mo (×2); C to 2 Mo"}}, "at_the_top": {"bonds_to_the_slab_Å": {"Al1–Mo(s)": [2.62, 2.68, 2.71, 2.9, 3.01, 3.08, 3.18], "C2–Mo(s)": [2.42], "C6–Mo(s)": [2.28], "C10–Mo(s)": [2.27, 2.61]}, "own_bonds_Å": {"Al1–C2": 2.11, "Al1–C6": 2.21}, "bader_charge_e": -0.3, "bader_charges_e": {"Al1": 1.6, "C2": -0.72, "C6": -0.68, "C10": -0.55}, "work_function_eV": {"clean": 4.27, "with_it": 3.75}, "d_band_centre_of_the_bonded_atoms_when_clean_eV": -0.17, "largest_move_of_a_slab_atom_Å": 0.14, "wavenumbers_cm-1": "44i 117 121 136 166 209 225 231 252 270 307 344 364 391 456 490 502 514 564 598 638 1155 1174 1186 1294 1351 1354 1371 1383 1391 2598 2806 2851 2853 2908 2921 2944 2965 2977", "structure_Å": "Al1 0.00 0.00 1.05; C2 1.53 -0.68 2.33; H3 0.79 -1.13 3.01; H4 2.23 -1.54 2.17; H5 2.06 0.11 2.88; C6 -0.59 1.73 2.29; H7 -0.32 1.09 3.15; H8 -1.64 2.05 2.47; H9 0.08 2.61 2.37; C10 -2.40 -0.75 1.75; H11 -1.85 -0.53 2.68; H12 -3.07 0.16 1.62; H13 -3.10 -1.58 1.98; Mo(s) -0.07 -0.13 -1.57; Mo(s) -2.58 0.35 -0.61; Mo(s) 0.76 -2.55 -0.69; Mo(s) 1.63 1.80 -0.73; Mo(s) -0.87 2.36 0.12; Mo(s) 2.47 -0.58 0.10; Mo(s) -1.74 -2.10 0.06"}}, "run_times": ["a search for a fragment's poses with the learned potential PET-MAD (97 atoms): 978 s on 16 vCPUs (AMD EPYC).", "a search for a step's saddles with the learned potential PET-MAD (97 atoms): 1,214 s on 16 vCPUs (AMD EPYC).", "rev-vdW-DF2 search for a saddle and its ends in our DFT code, with the learned potential PET-MAD choosing the steps (97 atoms): 1,190 s on 16 vCPUs (Intel Xeon).", "rev-vdW-DF2 relaxation of a slab in our DFT code (84 atoms): 71 s on 16 vCPUs (Intel Xeon).", "rev-vdW-DF2 single point on a slab in our DFT code, with a search for lower electronic states, 3 runs (84 to 97 atoms): 73 to 1,035 s each on 16 vCPUs (AMD EPYC, Intel Xeon).", "r²SCAN+rVV10 single point on a slab in our DFT code, with a search for lower electronic states, 2 runs (84 to 97 atoms): 220 to 351 s each on 16 vCPUs (AMD EPYC).", "optB88-vdW single point on a slab in our DFT code, with a search for lower electronic states, 2 runs (84 to 97 atoms): 70 to 72 s each on 16 vCPUs (AMD EPYC).", "RPBE single point on a slab in our DFT code, with a search for lower electronic states, 2 runs (84 to 97 atoms): 80 to 89 s each on 16 vCPUs (AMD EPYC).", "searches for saddles and their ends with a learned potential, and not DFT (97 atoms): 41 s on one shared H100.", "rev-vdW-DF2 force constants of an adsorbate by finite differences in our DFT code, 3 runs (97 atoms): 513 to 1,287 s each on 16 vCPUs (AMD EPYC, Intel Xeon)."]}